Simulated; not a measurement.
{"formula": "Cd2SeS", "space_group": "P-4m2", "property": "point defect", "of": {"defect": "S on Se's site"}, "method": {"name": "HSE06 supercell at one k-point, with the atoms held where r²SCAN+rVV10 left them after a search in PBEsol, and corrected for its size", "program": "VASP 6.6.1, with our DFT code for the band gap and the permittivities, and pydefect 0.10.1 for the correction"}, "notes": ["Charges from +2 to −2 were calculated, in a supercell of 48 atoms whose images lie 11.2 Å apart. There, at one mean-value k-point, away from Γ, VASP relaxed 14 defect structures with PBEsol, and then, with r²SCAN+rVV10, the best at each charge that the defect held. A relaxation stops, often at its first step in the second functional, once it is predicted to gain under 4 meV more in the first or 8 meV in the second, and that gain is counted. One that runs out of steps may have up to 50 meV left. The size correction (after Kumagai and Oba) uses a static permittivity of 9.4.", "VASP then ran HSE06 on one of the defect's structures and on the perfect cell, with the atoms held. Those are the states that were stable in r²SCAN or might become so, and the hybrid hasn't tested any other charge. The valence-band top is the perfect cell's highest level, moved by r²SCAN's step from its k-point to the true top, and the gap of 1.8 eV is HSE06's by our DFT code.", "An electron that might trap itself beside it wasn't sought. Only the nearest neighbours are listed, so longer bonds may be left out.", "The remaining notes are on the crystal's structure and ground state.", "The gap in r²SCAN+rVV10 is typically 20 to 30% too narrow, by our tests."], "structure": {"cell": {"a": 4.226, "c": 5.973}, "sites": [["Cd", "2g", 0, 0.5, 0.2621], ["Se", "1a", 0, 0, 0], ["S", "1c", 0.5, 0.5, 0.5]], "relaxed_in": "r²SCAN+rVV10", "starting_structure": "a calculated one from the Open Quantum Materials Database"}, "values": {"host_band_gap_eV": 1.76, "stable_charges": [0], "transition_levels": []}, "ground_state": {"method": "r²SCAN+rVV10", "program": "our DFT code", "energy_above_hull_meV_per_atom": 7, "magnetic_order": "none"}, "notes_on_the_results": {"notes": ["The defect is neutral at every Fermi level, with no level found in the gap. No positive state was found to be stable in the gap. No negative state was found to be stable in the gap.", "Counting from the valence-band top, the study from r²SCAN+rVV10's energies, in the same gap, has no level in the gap.", "At a charge of 0, it has 4 Cd at 2.54 Å, where Se had 4 Cd at 2.63 Å."], "on_the_method": {"known_error": "This sort of defect wasn't checked systematically, but donors' levels deeper than 0.1 eV were 0.3 eV from measured ones on average, and anion vacancies' 0.5 eV."}}, "run_times": {"this_property": ["Our DFT code, r²SCAN single point, 2 runs (4 atoms): 4 s (96 k-points) and 8 s (392 k-points) on 4 vCPUs (AMD EPYC).", "Our DFT code, r²SCAN single point with band energies, 2 runs (4 atoms, 96 k-points): 6 s (bands at 3 k-points) and 7 s (bands at 78 k-points) on 4 vCPUs (AMD EPYC).", "Our DFT code, HSE06 single point with band energies (4 atoms, 245 k-points, bands at 1 k-point): 75 s on 16 vCPUs (Intel Xeon).", "Our DFT code, r²SCAN single point with band energies (4 atoms, 245 k-points, bands at 4 k-points): 10 s on 4 vCPUs (Intel Xeon).", "Our DFT code, r²SCAN DFPT Γ-point phonons, permittivity and Born charges with their ground state (4 atoms, 216 k-points, 1,000-point k-mesh for the density and further k-points of its own for the field's response): 3.3 min on 4 vCPUs (Intel Xeon).", "pydefect, finite-size charge corrections, 12 runs: 2 to 3 s each on 4 vCPUs, summing to 26 s.", "Its runs, timed or not, include those on the perfect crystal, and the semilocal search for the defect's structures."]}}